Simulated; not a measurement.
{"formula": "VCr2Ru", "space_group": "F-43m", "property": "plasma frequency and Fermi velocity", "method": {"name": "r²SCAN", "program": "The DFT code and BoltzTraP2 26.3.1", "known_error": "In our tests on 28 metals, its plasma frequencies missed the measured ones by 13% in the median and were mostly too high, most of all in the magnets Fe and FeSn, at 1.7 and 2.6 times the measured."}, "notes": ["BoltzTraP2 interpolated the bands from 2024 irreducible k-points. The sums over the Fermi surface are at 300 K, without spin–orbit coupling. The plasma frequency is Drude's, unscreened. All electrons are taken to have one mean free path λ, which isn't calculated. Correlations that make electrons heavier are left out.", "These are the figures of the magnetic order that is given, and can change much with that order.", "The remaining notes are on the crystal's structure and ground state.", "r²SCAN puts the magnetic metals Cr, Fe and Co too low in energy beside many of their compounds, so one that has been made can seem unstable, most of all where that element is among its competing phases.", "r²SCAN can give a metal moments that are too large, or that the real one lacks, and can choose the wrong order."], "structure": {"cell": {"a": 5.964}, "sites": [["V", "4a", 0, 0, 0], ["Cr", "4b", 0.5, 0.5, 0.5], ["Cr", "4c", 0.25, 0.25, 0.25], ["Ru", "4d", 0.75, 0.75, 0.75]], "relaxed_in": "r²SCAN", "starting_structure": "a calculated one from the Open Quantum Materials Database"}, "values": {"plasma_frequency_eV": 3.21, "rms_fermi_velocity_1e5_m_per_s": 2.45, "resistivity_times_mean_free_path_1e-16_ohm_m2": 13.0, "spin_polarisation_of_current_percent": 35}, "ground_state": {"method": "r²SCAN", "program": "dft", "energy_above_hull_meV_per_atom": 97, "magnetic_order": "ferrimagnetic"}, "notes_on_the_results": {"notes": ["The mean plasma frequency is 2.64 eV for the majority spin and 1.83 eV for the minority spin, which add in squares. In these sums the two spins have 0.79 and 0.08 states per eV and atom, with root-mean-square velocities of 2.11 and 4.69 × 10⁵ m/s. With one relaxation time, the current's spin polarisation is 35%, in favour of the majority spin."]}, "run_times": {"this_property": ["r²SCAN single point with band energies, 7 runs (4 atoms, 16×16×16 k-mesh, spin-polarised): from 19 s (bands at 56 k-points) to 39 s (bands at 320 k-points) on 4 vCPUs, summing to 3.5 min.", "r²SCAN single point with band energies, 3 runs (4 atoms, 16×16×16 k-mesh, spin-polarised): from 11 s (bands at 816 k-points) to 17 s (bands at 1,012 k-points) on 16 vCPUs (AMD EPYC), summing to 42 s.", "BoltzTraP2, band interpolation and Boltzmann transport, 5 runs (4 atoms, 9 bands): from 8 s (56 irreducible k-points) to 81 s (2,024 irreducible k-points) on 4 vCPUs (AMD EPYC), summing to 2.2 min.", "Together these used 34 vCPU-minutes."]}}